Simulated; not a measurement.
{"material": "amorphous Ti₇₁Nb₂₄La₅ oxide", "family": "optical oxide films and glasses", "design": {"base": "Ti", "second": "Nb", "second_percent": 24, "third": "La", "third_percent": 5, "fourth": null, "fourth_percent": 0}, "nominal_atomic_percent": {"La": 1.62, "Nb": 7.75, "O": 67.69, "Ti": 22.94}, "method": "One cell of this glass, which learned potentials quenched from the melt and DFT then relaxed. One cell's values scatter about the glass's. Springs kept the hot anions from pairing. So fast a quench leaves more disorder than a real glass has, and the composition may really crystallise or unmix. VASP then calculated the cells in r²SCAN+rVV10 at one k-point, without spin. A cell counts as relaxed if no force is over 0.15 eV/Å. A learned potential proposes how the ions follow a strain or a field, and directions in which it slides are pinned. That can leave one cell's modulus a fifth too high. The moduli are Voigt's averages, an upper bound. Neighbours are counted within 1.32 times the cation's usual distance to its three nearest anions, and their means are over the cations. The mean bond length averages each kind of bond's median. The formation energy is from the elements' crystals and molecules, whose runs had their own cutoff and k-meshes, with no correction. The electrons' responses are plain r²SCAN's. The spectrum is of independent electrons on a finer mesh, with the empty bands raised by HSE06's shift. Tauc's line is fitted where α is 30,000 to 200,000 per cm, and no gap is given where it ends well below the cells' lowest transitions. The index is at 633 nm, from ε∞ in a finite field, with that spectrum's dispersion.", "check_against_measurements": {"summary": "Against measurements on dense films and bulk glasses of oxides and oxynitrides, this method's mean error, and its root-mean-square error in a change, were: density 1% low and 5% (45 cases); Young's modulus 18% low and 21% (29 cases); index 1% high and 3% (34 cases); dielectric constant κ 3% low and 37% (76 cases); Tauc gap 13% low and 23% (31 cases, and 1 with no value). Over amorphous materials of all sorts, they were 1% high and 2% for 50 bond lengths, and 1% high and 13% for 53 coordination numbers. No formation energy or thermal conductivity was compared.", "properties": {"density": {"bar": "met", "least_change_taken_as_resolved": "12%"}, "Young's modulus": {"bar": "missed, with an error in a change of 21% (23% among films), against a bar of 11% and 64% for predicting no change", "least_change_taken_as_resolved": "26%"}, "refractive index": {"bar": "missed, with an error in a change of 4.1% among films, against a bar of 3.5% and 19% for predicting no change", "least_change_taken_as_resolved": "7%"}, "dielectric constant κ": {"bar": "missed, with an error in a change of 37% (45% among films), against a bar of 15% and 90% for predicting no change", "least_change_taken_as_resolved": "57%"}, "Tauc gap": {"bar": "missed, with an error in a change of 23%, against a bar of 9% and 39% for predicting no change", "least_change_taken_as_resolved": "26%"}, "mean bond length": {"bar": "missed, with an error in a change of 2.7% among films, against a bar of 2% and 22% for predicting no change", "least_change_taken_as_resolved": "4%"}, "mean coordination number": {"bar": "missed, with an error in a change of 13% (15% among films), against a bar of 10% and 69% for predicting no change", "least_change_taken_as_resolved": "17%"}}}, "atoms_in_the_cell": {"La": 2, "Nb": 8, "O": 69, "Ti": 23}, "density_g_per_cm3": 4.305, "youngs_modulus_gpa": 92.477, "mean_coordination": 5.606, "mean_bond_length_angstrom": 1.989, "formation_energy_ev_per_atom": -3.228, "static_dielectric_constant": 29.531, "refractive_index": 2.339, "tauc_gap_ev": 4.257, "bulk_modulus_gpa": 62.778, "shear_modulus_gpa": 36.859, "electronic_dielectric_constant": 5.165, "hse06_gap_between_levels_at_gamma_ev": 4.141, "failures": [], "structure_from_the_learned_potential": {"cubic_cell_side_angstrom": 10.768, "positions_angstrom": {"La": [[3.434, 0.886, 10.52], [5.456, 9.468, 4.72]], "Nb": [[10.579, 0.562, 8.512], [7.063, 5.327, 0.945], [0.668, 6.522, 3.538], [0.197, 10.117, 0.75], [1.238, 3.956, 0.677], [6.208, 1.15, 7.97], [9.402, 6.367, 8.665], [4.338, 3.191, 2.506]], "O": [[9.865, 2.318, 8.35], [3.1, 9.711, 6.069], [4.305, 9.487, 0.61], [3.435, 10.208, 8.522], [1.877, 7.803, 7.775], [5.03, 6.203, 4.093], [9.788, 4.651, 9.549], [7.855, 0.554, 1.322], [10.434, 7.566, 9.572], [10.543, 0.879, 1.787], [7.302, 6.211, 2.835], [4.95, 2.189, 1.185], [7.623, 6.945, 8.536], [0.486, 5.702, 7.933], [5.681, 6.732, 0.124], [1.433, 8.526, 0.337], [8.197, 4.083, 4.571], [3.528, 7.604, 9.564], [1.908, 2.28, 1.125], [5.791, 3.466, 3.885], [9.564, 10.442, 10.119], [0.445, 5.518, 5.181], [9.528, 9.221, 1.791], [0.798, 5.391, 2.166], [8.42, 6.706, 0.677], [5.817, 0.592, 9.751], [6.619, 2.953, 8.138], [7.064, 9.149, 10.684], [1.388, 8.206, 2.959], [7.732, 3.728, 1.719], [0.104, 3.202, 6.285], [0.343, 8.442, 5.368], [7.026, 6.219, 5.805], [9.981, 10.016, 7.32], [8.277, 2.159, 10.381], [7.849, 0.381, 8.346], [7.423, 8.815, 6.237], [4.063, 1.993, 8.222], [5.299, 4.866, 1.554], [9.676, 7.25, 6.875], [5.243, 0.413, 6.502], [7.234, 8.925, 2.984], [3.049, 4.372, 1.54], [3.575, 9.252, 3.451], [2.347, 7.085, 5.155], [4.113, 4.66, 9.589], [9.66, 7.056, 3.424], [3.448, 7.06, 1.564], [10.286, 3.415, 1.118], [2.859, 1.976, 5.733], [5.562, 8.598, 8.456], [1.882, 5.734, 10.523], [1.074, 0.268, 9.967], [0.877, 2.762, 3.781], [8.706, 1.79, 3.295], [1.364, 0.864, 7.542], [6.625, 0.543, 3.864], [4.729, 7.627, 6.404], [2.985, 4.509, 4.498], [7.215, 4.647, 9.987], [4.662, 4.91, 6.711], [1.386, 3.284, 9.617], [9.169, 10.102, 4.534], [7.872, 2.0, 5.981], [3.3, 1.814, 3.215], [8.699, 4.538, 7.396], [1.29, 0.013, 4.173], [2.003, 10.541, 1.574], [2.214, 4.037, 7.272]], "Ti": [[0.784, 6.907, 6.454], [3.866, 5.938, 5.363], [7.624, 0.044, 10.308], [3.666, 8.569, 7.837], [1.979, 9.22, 4.581], [5.421, 8.426, 10.301], [1.615, 7.311, 9.708], [1.774, 3.372, 5.271], [8.218, 10.527, 3.02], [1.493, 1.33, 2.861], [6.698, 5.341, 4.294], [8.871, 2.313, 1.432], [8.475, 7.71, 2.205], [3.919, 3.893, 8.008], [6.58, 7.475, 7.104], [7.246, 2.249, 4.282], [2.954, 8.762, 1.747], [9.358, 9.04, 5.972], [3.182, 0.696, 6.949], [8.216, 3.447, 9.092], [9.051, 3.455, 6.053], [3.951, 5.716, 0.418], [0.475, 3.839, 8.155]]}}, "structure_relaxed_by_dft": {"cubic_cell_side_angstrom": 10.755, "positions_angstrom": {"La": [[3.456, 0.865, 10.643], [5.493, 9.512, 4.708]], "Nb": [[10.652, 0.575, 8.501], [6.966, 5.265, 0.689], [0.283, 6.571, 3.482], [0.265, 10.004, 0.679], [1.151, 3.92, 0.732], [6.127, 1.01, 8.098], [9.347, 6.371, 8.833], [4.302, 3.287, 2.697]], "O": [[9.979, 2.314, 8.374], [3.08, 9.684, 6.124], [4.267, 9.404, 0.611], [3.527, 10.17, 8.58], [1.73, 8.026, 7.85], [4.936, 6.234, 4.084], [9.8, 4.603, 9.554], [7.843, 0.488, 1.311], [10.402, 7.624, 9.664], [10.444, 0.619, 1.9], [7.089, 6.346, 2.503], [4.826, 2.0, 1.613], [7.566, 6.861, 8.48], [0.569, 5.826, 8.1], [5.602, 6.589, 10.736], [1.522, 8.434, 0.352], [8.269, 4.373, 4.278], [3.492, 7.495, 9.473], [1.796, 2.203, 1.229], [5.828, 3.617, 3.971], [9.596, 10.518, 10.061], [0.011, 5.638, 5.173], [9.616, 8.912, 1.379], [0.561, 5.356, 2.174], [8.385, 6.538, 0.37], [5.845, 0.502, 9.97], [6.803, 2.726, 7.837], [7.082, 8.917, 0.107], [1.394, 8.073, 3.027], [7.569, 3.679, 1.554], [0.415, 3.321, 6.312], [0.281, 8.383, 5.305], [7.053, 6.349, 5.622], [9.984, 10.17, 7.211], [8.164, 2.083, 10.197], [7.684, 0.06, 8.373], [7.419, 8.854, 6.241], [4.166, 1.912, 8.385], [5.218, 4.739, 1.499], [9.681, 7.395, 7.056], [5.281, 0.294, 6.587], [7.209, 9.095, 2.895], [2.943, 4.31, 1.6], [3.569, 9.17, 3.51], [2.315, 7.013, 5.457], [4.165, 4.525, 9.619], [9.361, 7.187, 3.189], [3.52, 7.011, 1.545], [10.194, 3.25, 1.07], [3.212, 2.085, 5.963], [5.57, 8.574, 8.486], [1.863, 5.667, 10.564], [1.177, 0.158, 9.932], [0.594, 2.664, 3.856], [8.692, 1.915, 3.163], [1.47, 0.911, 7.541], [6.758, 0.719, 4.13], [4.747, 7.638, 6.412], [2.903, 4.557, 4.561], [7.181, 4.511, 9.741], [4.78, 4.924, 6.731], [1.372, 3.237, 9.693], [9.206, 10.067, 4.477], [8.514, 2.421, 5.784], [2.992, 2.162, 3.519], [8.989, 4.638, 7.293], [1.37, 0.002, 4.244], [2.01, 10.468, 1.64], [2.347, 4.163, 7.488]], "Ti": [[0.753, 6.975, 6.549], [3.883, 5.934, 5.466], [7.617, 10.614, 10.33], [3.637, 8.541, 7.83], [1.977, 9.167, 4.619], [5.353, 8.337, 10.284], [1.562, 7.239, 9.659], [1.978, 3.115, 5.084], [8.156, 10.731, 3.155], [1.24, 1.299, 2.858], [6.677, 5.499, 4.081], [8.69, 2.295, 1.269], [8.197, 7.867, 1.805], [4.017, 3.825, 7.998], [6.596, 7.448, 7.049], [7.481, 2.547, 4.344], [2.945, 8.67, 1.79], [9.328, 9.062, 5.981], [3.232, 0.645, 7.04], [8.284, 3.344, 8.878], [9.509, 4.017, 5.708], [3.848, 5.598, 0.416], [0.568, 3.901, 8.182]]}}, "run_times": ["melt and quench on the learned potential PET-MAD-S 1.6 (with VASP's single points, to correct its pressure), 6 runs (96 to 102 atoms): 8,143 to 9,963 s each on 4 vCPUs (AMD EPYC).", "r²SCAN+rVV10 relaxation in VASP, 6 runs (96 to 102 atoms): 655 to 7,652 s each on 16 vCPUs (AMD EPYC, Intel Xeon).", "r²SCAN response to a field in VASP, 4 runs (96 to 102 atoms): 3,456 to 4,618 s each on 16 vCPUs (AMD EPYC).", "r²SCAN+rVV10 force constants in VASP, 4 runs (96 to 102 atoms): 1,210 to 2,502 s each on 16 vCPUs (AMD EPYC).", "r²SCAN+rVV10 elastic constants in VASP, 6 runs (96 to 102 atoms): 1,123 to 3,845 s each on 16 vCPUs (AMD EPYC, Intel Xeon).", "HSE06 levels in VASP, 4 runs (96 to 102 atoms): 413 to 664 s each on 16 vCPUs (AMD EPYC).", "r²SCAN optical spectrum in VASP, 4 runs (96 to 102 atoms): 892 to 1,567 s each on 16 vCPUs (AMD EPYC)."]}